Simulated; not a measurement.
{"material": "amorphous B₆₇H₃₃ at 2.005 g/cm³", "family": "covalent amorphous films", "design": {"base": "B", "second": "H", "second_percent": 33, "third": null, "third_percent": 0, "fourth": null, "fourth_percent": 0, "packing": 99}, "nominal_atomic_percent": {"B": 67.0, "H": 33.0}, "method": "One cell of this glass, which learned potentials quenched from the melt and DFT then relaxed. One cell's values scatter about the glass's. Springs hindered gas molecules from forming while it was hot, and where there is Si they also hinder any O from bonding to C or H. The density is an input. So fast a quench leaves far more dangling bonds than a real film has, and the composition may really crystallise or unmix. VASP then calculated the cells in r²SCAN+rVV10 at one k-point, without spin. A cell counts as relaxed if no force is over 0.15 eV/Å. A learned potential proposes how the ions follow a strain or a field, and directions in which it slides are pinned. That can leave one cell's modulus a fifth too high. The moduli are Voigt's averages, an upper bound. Neighbours are counted within 0.4 Å of the sum of their covalent radii but not across four-membered rings, and their means are over the atoms other than hydrogen. The mean bond length averages each kind of bond's median, and leaves out bonds to hydrogen. The formation energy is from the elements' crystals and molecules, whose runs had their own cutoff and k-meshes, with no correction. The electrons' responses are plain r²SCAN's. The spectrum is of independent electrons on a finer mesh, with the empty bands raised by HSE06's shift. The index is at 633 nm, from ε∞ in a finite field, with that spectrum's dispersion. A defect's absorption can pull a cell's index below √ε∞.", "check_against_measurements": {"summary": "Against measurements on deposited films, at their measured densities, this method's mean error, and its root-mean-square error in a change, were: Young's modulus 15% high and 31% (9 cases, and 4 with no value); index 31% high and 76% (10 cases, and 7 with no value); dielectric constant κ 4% low and 23% (13 cases, and 1 with no value). Over amorphous materials of all sorts, they were 1% high and 2% for 50 bond lengths, and 1% high and 13% for 53 coordination numbers. The index did no better than predicting no change. No formation energy or thermal conductivity was compared.", "properties": {"Young's modulus": {"bar": "missed, with an error in a change of 31%, against a bar of 22% and 143% for predicting no change", "least_change_taken_as_resolved": "37%"}, "dielectric constant κ": {"bar": "missed, with an error in a change of 23%, against a bar of 15% and 40% for predicting no change", "least_change_taken_as_resolved": "27%"}, "mean bond length": {"bar": "missed, with an error in a change of 2.7% among films, against a bar of 2% and 22% for predicting no change", "least_change_taken_as_resolved": "4%"}, "mean coordination number": {"bar": "missed, with an error in a change of 13% (15% among films), against a bar of 10% and 69% for predicting no change", "least_change_taken_as_resolved": "17%"}}, "failed": {"refractive index": "an error in a change of 76%, against a bar of 3.5% and 18% for predicting no change"}}, "atoms_in_the_cell": {"B": 87, "H": 43}, "density_g_per_cm3": 2.005, "youngs_modulus_gpa": 203.08, "mean_coordination": 6.322, "mean_bond_length_angstrom": 1.766, "formation_energy_ev_per_atom": 0.113, "pressure_gpa": 13.462, "bulk_modulus_gpa": 131.145, "shear_modulus_gpa": 81.761, "hse06_gap_between_levels_at_gamma_ev": 1.378, "failures": ["It gave no response to a field. Its ε∞ was very uneven or far too large, as a level in the gap can make it, and is left out."], "structure_from_the_learned_potential": {"cubic_cell_side_angstrom": 9.34, "positions_angstrom": {"B": [[2.91, 2.14, 6.613], [1.76, 5.086, 2.169], [4.624, 7.331, 4.434], [4.457, 8.722, 1.198], [2.589, 5.101, 6.131], [1.624, 2.201, 7.907], [5.798, 0.109, 0.08], [6.271, 0.759, 5.131], [1.137, 4.321, 5.718], [3.849, 2.866, 2.378], [3.694, 5.077, 8.851], [3.905, 5.839, 7.379], [5.9, 7.11, 5.686], [8.124, 4.034, 4.268], [1.918, 3.65, 7.079], [5.954, 8.012, 0.983], [0.623, 6.292, 2.968], [1.443, 3.255, 4.332], [9.289, 8.024, 8.863], [3.289, 8.126, 0.114], [3.612, 2.006, 0.8], [2.375, 4.134, 8.615], [8.657, 0.367, 8.549], [7.955, 8.13, 7.826], [7.14, 1.213, 9.206], [2.459, 0.743, 5.613], [5.236, 7.158, 7.414], [6.859, 0.062, 7.994], [4.072, 2.171, 3.867], [2.519, 3.678, 3.06], [8.547, 5.591, 3.752], [4.009, 0.536, 0.13], [0.856, 0.328, 6.013], [3.123, 0.775, 4.07], [2.418, 6.522, 3.151], [4.94, 3.018, 1.106], [9.308, 3.24, 5.228], [5.456, 5.664, 6.566], [2.691, 2.248, 4.854], [1.351, 7.593, 3.944], [4.372, 8.74, 6.878], [9.009, 1.685, 5.999], [0.98, 3.573, 2.588], [4.873, 0.577, 4.098], [1.974, 0.749, 7.196], [6.946, 0.513, 1.521], [8.861, 5.111, 5.45], [4.211, 4.694, 5.696], [4.568, 2.196, 7.171], [3.679, 8.874, 5.132], [7.221, 8.106, 2.115], [4.389, 3.002, 5.501], [8.703, 4.238, 2.671], [5.085, 4.533, 0.317], [4.007, 5.629, 1.114], [8.489, 9.205, 2.04], [5.249, 5.761, 4.863], [5.868, 0.567, 6.772], [8.072, 6.824, 8.932], [5.632, 2.175, 4.433], [2.234, 5.4, 0.433], [3.984, 3.318, 8.946], [9.157, 2.843, 3.578], [3.241, 9.127, 8.093], [3.56, 7.504, 7.757], [5.297, 8.749, 5.479], [2.834, 7.339, 4.876], [4.856, 4.435, 2.027], [8.477, 1.111, 0.866], [8.731, 7.613, 1.209], [2.494, 6.775, 6.548], [1.32, 3.922, 0.687], [5.941, 2.264, 6.091], [0.25, 2.968, 7.07], [0.31, 1.181, 7.456], [2.14, 2.489, 1.711], [3.58, 5.765, 4.409], [4.462, 7.147, 0.93], [7.103, 6.825, 0.97], [0.21, 9.156, 0.733], [6.408, 7.671, 8.626], [3.409, 5.059, 2.797], [1.259, 7.49, 5.633], [4.643, 0.712, 7.959], [0.94, 5.955, 6.394], [9.319, 6.814, 4.66], [2.296, 2.623, 0.004]], "H": [[8.045, 5.286, 6.285], [7.034, 7.217, 5.428], [1.975, 9.221, 8.109], [8.331, 5.725, 8.578], [1.325, 0.074, 0.94], [6.418, 1.15, 2.337], [8.117, 7.877, 6.697], [7.533, 6.121, 3.487], [0.229, 6.827, 1.824], [8.884, 0.066, 3.122], [4.014, 8.943, 2.248], [6.973, 7.853, 3.233], [5.977, 2.52, 1.218], [8.743, 3.539, 7.677], [2.255, 7.975, 0.608], [6.936, 2.322, 8.86], [2.846, 7.316, 2.394], [8.906, 2.176, 1.064], [6.998, 3.914, 4.48], [0.201, 3.938, 0.315], [4.865, 3.151, 7.944], [8.465, 7.625, 4.776], [4.887, 7.536, 3.314], [7.909, 1.401, 5.918], [0.518, 5.886, 7.489], [0.954, 7.674, 8.384], [1.642, 1.486, 2.064], [6.308, 2.592, 3.581], [6.298, 4.994, 7.056], [5.821, 4.639, 2.653], [0.471, 8.471, 6.122], [1.158, 8.642, 3.478], [8.788, 1.771, 3.309], [5.98, 5.292, 4.096], [5.265, 0.108, 3.127], [1.634, 6.335, 0.065], [6.784, 2.96, 6.523], [2.542, 0.366, 3.142], [6.865, 5.771, 1.399], [0.29, 0.921, 5.022], [7.278, 0.362, 4.671], [8.043, 4.236, 1.698], [6.116, 4.716, 9.119]]}}, "structure_relaxed_by_dft": {"cubic_cell_side_angstrom": 9.34, "positions_angstrom": {"B": [[2.952, 2.094, 6.657], [1.687, 5.051, 2.098], [4.581, 7.294, 4.456], [4.508, 8.615, 1.19], [2.537, 5.133, 6.041], [1.667, 2.294, 7.908], [5.813, 0.209, 0.422], [6.292, 0.668, 5.26], [1.098, 4.334, 5.688], [3.917, 2.891, 2.448], [3.674, 4.987, 8.801], [3.857, 5.764, 7.328], [5.888, 7.024, 5.616], [8.14, 4.149, 4.194], [1.942, 3.647, 6.971], [5.912, 7.889, 0.707], [0.558, 6.314, 2.931], [1.435, 3.176, 4.303], [9.303, 8.088, 8.823], [3.208, 8.144, 0.178], [3.651, 1.987, 0.888], [2.32, 4.013, 8.57], [8.633, 0.42, 8.59], [7.937, 8.172, 7.794], [7.103, 1.242, 9.307], [2.505, 0.666, 5.659], [5.246, 7.118, 7.347], [6.713, 9.295, 8.228], [4.096, 2.157, 3.951], [2.538, 3.704, 3.092], [8.454, 5.742, 3.77], [4.006, 0.513, 0.226], [0.875, 0.298, 6.03], [3.165, 0.74, 4.092], [2.38, 6.511, 3.102], [5.005, 3.024, 1.187], [9.3, 3.267, 5.15], [5.43, 5.604, 6.537], [2.69, 2.2, 4.913], [1.359, 7.614, 3.91], [4.272, 8.72, 6.887], [9.055, 1.685, 5.933], [1.038, 3.495, 2.572], [4.91, 0.543, 4.157], [1.968, 0.764, 7.264], [7.032, 0.74, 1.642], [8.812, 5.217, 5.436], [4.191, 4.643, 5.76], [4.614, 2.162, 7.252], [3.707, 8.817, 5.155], [7.104, 8.221, 1.956], [4.416, 2.96, 5.584], [8.949, 4.533, 2.63], [5.063, 4.503, 0.308], [3.95, 5.595, 1.049], [8.463, 9.24, 2.061], [5.168, 5.693, 4.842], [5.82, 0.57, 6.899], [8.159, 6.792, 8.848], [5.667, 2.13, 4.538], [2.166, 5.33, 0.359], [4.029, 3.244, 8.979], [9.118, 2.929, 3.509], [3.197, 9.081, 8.153], [3.532, 7.439, 7.797], [5.314, 8.654, 5.57], [2.803, 7.348, 4.854], [4.85, 4.494, 2.011], [8.51, 1.195, 0.891], [8.702, 7.682, 1.138], [2.435, 6.765, 6.555], [1.319, 3.849, 0.682], [5.993, 2.25, 6.179], [0.252, 3.003, 6.947], [0.271, 1.217, 7.456], [2.199, 2.476, 1.76], [3.46, 5.701, 4.454], [4.418, 7.071, 0.651], [7.116, 6.833, 0.855], [0.206, 9.21, 0.736], [6.53, 7.432, 8.474], [3.342, 5.087, 2.786], [1.251, 7.586, 5.618], [4.607, 0.676, 8.012], [0.867, 5.981, 6.323], [9.28, 6.893, 4.715], [2.363, 2.557, 0.049]], "H": [[7.997, 5.341, 6.284], [7.028, 7.081, 5.383], [1.913, 9.208, 8.169], [8.545, 5.703, 8.59], [1.332, 0.099, 0.961], [6.635, 1.369, 2.536], [8.097, 8.055, 6.633], [7.443, 6.262, 3.457], [0.223, 6.936, 1.804], [8.823, 0.016, 3.177], [4.237, 8.621, 2.316], [6.698, 7.951, 3.033], [6.078, 2.62, 1.336], [8.746, 3.581, 7.552], [2.185, 7.936, 0.681], [6.83, 2.302, 8.852], [2.815, 7.297, 2.346], [9.005, 2.229, 1.073], [7.005, 3.972, 4.305], [0.208, 3.795, 0.298], [4.978, 3.097, 8.026], [8.466, 7.751, 4.788], [4.81, 7.477, 3.328], [7.957, 1.461, 5.744], [0.549, 5.882, 7.457], [0.986, 7.764, 8.338], [1.686, 1.485, 2.156], [6.384, 2.57, 3.732], [6.286, 4.936, 7.007], [5.823, 4.792, 2.588], [0.436, 8.467, 6.266], [1.145, 8.65, 3.412], [8.593, 1.931, 3.215], [5.883, 5.15, 4.114], [5.327, 0.091, 3.177], [1.578, 6.269, 9.304], [6.864, 2.943, 6.576], [2.614, 0.279, 3.164], [6.884, 5.798, 1.346], [0.373, 0.89, 5.003], [7.296, 0.281, 4.779], [8.327, 4.57, 1.633], [6.102, 4.722, 9.123]]}}, "run_times": ["melt and quenches on learned NEPs in LAMMPS, and an anneal on PET-MAD-S 1.6, 6 runs (128 to 130 atoms): 5,410 to 7,908 s each on 4 vCPUs (AMD EPYC, Intel Xeon).", "r²SCAN+rVV10 relaxation in VASP, 5 runs (128 to 130 atoms): 336 to 902 s each on 16 vCPUs (AMD EPYC, Intel Xeon).", "r²SCAN response to a field in VASP, 2 runs (130 atoms): 802 to 1,022 s each on 16 vCPUs (AMD EPYC).", "r²SCAN+rVV10 force constants in VASP, 2 runs (130 atoms): 537 to 724 s each on 16 vCPUs (AMD EPYC).", "r²SCAN+rVV10 elastic constants in VASP, 5 runs (128 to 130 atoms): 643 to 1,509 s each on 16 vCPUs (AMD EPYC, Intel Xeon).", "HSE06 levels in VASP, 3 runs (128 to 130 atoms): 55 to 57 s each on 16 vCPUs (AMD EPYC).", "r²SCAN optical spectrum in VASP, 3 runs (128 to 130 atoms): 184 to 236 s each on 16 vCPUs (AMD EPYC, Intel Xeon).", "r²SCAN response to a field in VASP, with no result: 2,584 s on 16 vCPUs (AMD EPYC)."]}